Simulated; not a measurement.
{"material": "amorphous Ge₀.₉Al₀.₁O₁.₆₇N₀.₁₉ on Si", "family": "amorphous insulators on silicon, germanium and other cubic channels", "design": {"channel": "Si", "host": "Ge", "guest": "Al", "share": 0.1, "nitrogen": 0.1}, "what": "one cell of amorphous Ge₀.₉Al₀.₁O₁.₆₇N₀.₁₉", "formula": "Al4Ge37N8O68", "method": "Quenched from the melt with the learned potential PET-MAD, which also gave the vibrations, and relaxed with its cell in r²SCAN (our DFT code). The gap with vibrations is from one snapshot, so its difference from the gap at rest is noisy. A gap is at Γ. It passes over one filled level for every 20 anions, and up to as many empty ones that are spread over fewer than ten atoms. The optical permittivity is from r²SCAN in VASP.", "check_against_measurements": {"summary": "This method failed its check, against internal photoemission from one group on 12 channels and photoemission from seven groups on silicon. Between channels, a change in the insulator's conduction edge over the channel's valence edge was 0.68 eV off (root mean square), where 0.5 was allowed and predicting no change gives 0.70. A change of insulator was 0.69 eV off for electrons, against 0.64, and 0.87 for holes, against 0.92. Without silica, both were about twice as far off as predicting no change. Against internal photoemission, the conduction edges of insulators other than silica lay 0.5 eV too low on silicon, on average, and 0.5 eV too high on germanium. Barriers for holes were 0.7 eV too high on average, and Al₂O₃'s and HfO₂'s on silicon 0.9 to 2.3 eV too high. Nine of the alloy channels weren't compared, SiGe among them. The channel's gap, which the barrier for electrons subtracts, is unchecked, as are the density, the permittivity and the bonds.", "properties": {}}, "caveats": ["By our own rule, a cell is partly crystallised if its cations' strongest Bragg peak is over half a perfect crystal's. Glassy ones have 0.15 to 0.4 of it, and some lie between.", "The hybrid's gaps of these glasses can miss those of real films by about 2 eV either way. Silica's is 9.9 eV against a measured 8.9 (Afanas'ev and Stesmans, 2000)."], "quench_ps": 15.3, "partly_crystallised": false, "density_g_cm3": 3.806, "optical_permittivity_zz": 2.869, "gap_ev": {"r2scan": 3.032, "hse06": 4.192, "dielectric_dependent_pbe0": 5.963, "dielectric_dependent_pbe0_with_vibrations": 5.777}, "cations": {"Al": {"anions_around": 4.0, "median_bond_angstrom": 1.756}, "Ge": {"anions_around": 4.054, "median_bond_angstrom": 1.762}}, "largest_force_left_ev_angstrom": 0.04, "structure_from_learned_potential": {"lattice_angstrom": [[12.1, 0.0, 0.0], [0.0, 12.1, 0.0], [0.0, 0.0, 12.1]], "sites_fractional": [["O", 0.9409, 0.3011, 0.9415], ["Ge", 0.3551, 0.0199, 0.4127], ["O", 0.5508, 0.2463, 0.7778], ["O", 0.2736, 0.1437, 0.4157], ["Ge", 0.8992, 0.7036, 0.2314], ["O", 0.5107, 0.5814, 0.4358], ["Ge", 0.0352, 0.3694, 0.8576], ["O", 0.6576, 0.8602, 0.8766], ["O", 0.3805, 0.8295, 0.8539], ["Al", 0.2504, 0.4593, 0.5969], ["O", 0.4208, 0.0997, 0.0902], ["O", 0.2226, 0.2222, 0.064], ["N", 0.0109, 0.0452, 0.4081], ["O", 0.8659, 0.036, 0.6017], ["O", 0.8265, 0.6486, 0.3421], ["O", 0.2501, 0.9265, 0.4551], ["O", 0.0639, 0.1658, 0.2273], ["O", 0.8212, 0.7842, 0.139], ["Ge", 0.7707, 0.1061, 0.6777], ["Ge", 0.7742, 0.3419, 0.2916], ["O", 0.1383, 0.4675, 0.8985], ["O", 0.3576, 0.2218, 0.8988], ["O", 0.1749, 0.5503, 0.6696], ["O", 0.5056, 0.8626, 0.6876], ["O", 0.2538, 0.8082, 0.6553], ["Ge", 0.2634, 0.7912, 0.5035], ["Ge", 0.9985, 0.4806, 0.1962], ["O", 0.978, 0.4735, 0.7688], ["Ge", 0.5037, 0.7242, 0.4289], ["Al", 0.2588, 0.3371, 0.4041], ["O", 0.6724, 0.2955, 0.2064], ["Ge", 0.3948, 0.7751, 0.7194], ["O", 0.7403, 0.2399, 0.6285], ["Al", 0.9957, 0.0045, 0.5605], ["Ge", 0.1202, 0.7842, 0.1896], ["O", 0.0778, 0.4967, 0.3159], ["N", 0.8734, 0.2489, 0.3663], ["Ge", 0.4884, 0.3552, 0.5398], ["O", 0.5281, 0.2176, 0.5442], ["Ge", 0.1093, 0.2454, 0.649], ["O", 0.0634, 0.3803, 0.1165], ["O", 0.7596, 0.1887, 0.0211], ["O", 0.0464, 0.8809, 0.6174], ["Ge", 0.8168, 0.2399, 0.8992], ["O", 0.6364, 0.4629, 0.0318], ["Ge", 0.6877, 0.6981, 0.5924], ["O", 0.6404, 0.0046, 0.1075], ["Ge", 0.1473, 0.2756, 0.1731], ["N", 0.6371, 0.0337, 0.677], ["Ge", 0.5815, 0.9428, 0.7862], ["Ge", 0.3966, 0.7639, 0.9819], ["O", 0.8344, 0.0695, 0.2219], ["O", 0.0039, 0.7941, 0.2794], ["O", 0.1852, 0.6952, 0.4369], ["N", 0.5201, 0.0315, 0.8914], ["Ge", 0.1189, 0.8272, 0.7264], ["Ge", 0.1291, 0.1295, 0.4335], ["O", 0.1147, 0.1072, 0.5883], ["O", 0.3972, 0.4468, 0.63], ["O", 0.3801, 0.6341, 0.7407], ["O", 0.5298, 0.4784, 0.8298], ["O", 0.4037, 0.0951, 0.7001], ["Ge", 0.0974, 0.56, 0.7882], ["O", 0.2268, 0.4747, 0.4552], ["O", 0.2464, 0.3224, 0.2631], ["N", 0.4178, 0.363, 0.4121], ["O", 0.6316, 0.7727, 0.4791], ["Ge", 0.587, 0.5568, 0.9409], ["O", 0.4014, 0.7553, 0.5317], ["O", 0.6986, 0.6273, 0.8791], ["Ge", 0.5114, 0.0011, 0.0396], ["Ge", 0.378, 0.8709, 0.2166], ["Ge", 0.1993, 0.5796, 0.3373], ["N", 0.093, 0.7066, 0.8164], ["O", 0.1466, 0.9058, 0.846], ["O", 0.9358, 0.4647, 0.4734], ["O", 0.9598, 0.6072, 0.1388], ["O", 0.573, 0.6437, 0.6594], ["O", 0.4524, 0.3268, 0.0907], ["Ge", 0.5149, 0.0887, 0.6057], ["Ge", 0.3661, 0.226, 0.0453], ["Ge", 0.4881, 0.5384, 0.7071], ["Ge", 0.8151, 0.5343, 0.4312], ["O", 0.3331, 0.5578, 0.2859], ["O", 0.1727, 0.6543, 0.21], ["O", 0.1053, 0.2771, 0.4232], ["O", 0.2323, 0.8733, 0.218], ["O", 0.8263, 0.1245, 0.8111], ["N", 0.442, 0.8694, 0.0807], ["O", 0.2265, 0.3135, 0.5974], ["O", 0.9773, 0.283, 0.6002], ["O", 0.7776, 0.5943, 0.5556], ["O", 0.8648, 0.4367, 0.2289], ["O", 0.746, 0.3494, 0.8318], ["Ge", 0.1394, 0.7881, 0.9386], ["Ge", 0.9624, 0.3248, 0.4621], ["Al", 0.5753, 0.385, 0.1378], ["Ge", 0.749, 0.7541, 0.8379], ["O", 0.4042, 0.998, 0.2817], ["O", 0.4695, 0.0065, 0.4964], ["O", 0.4431, 0.7759, 0.309], ["O", 0.5968, 0.4169, 0.6265], ["N", 0.0523, 0.8193, 0.0552], ["O", 0.8623, 0.978, 0.0143], ["O", 0.1011, 0.2555, 0.7903], ["Ge", 0.9395, 0.1283, 0.2995], ["Ge", 0.6594, 0.3188, 0.7203], ["O", 0.7208, 0.4298, 0.3972], ["O", 0.2558, 0.7338, 0.0083], ["Ge", 0.7718, 0.0616, 0.0902], ["Ge", 0.9026, 0.8404, 0.0314], ["Ge", 0.4544, 0.1501, 0.826], ["Ge", 0.4496, 0.4901, 0.3353], ["O", 0.8754, 0.779, 0.9019], ["O", 0.4838, 0.6501, 0.9858], ["O", 0.7602, 0.7729, 0.6932], ["O", 0.5444, 0.4863, 0.2334]]}, "structure_after_r2scan": {"lattice_angstrom": [[11.724, -0.113, -0.414], [-0.113, 12.037, 0.181], [-0.414, 0.181, 12.369]], "sites_fractional": [["O", 0.9573, 0.2884, 0.9536], ["Ge", 0.3554, 0.0153, 0.4059], ["O", 0.5394, 0.2541, 0.7789], ["O", 0.2804, 0.142, 0.4206], ["Ge", 0.8933, 0.7073, 0.2243], ["O", 0.544, 0.5887, 0.4259], ["Ge", 0.0443, 0.3528, 0.8613], ["O", 0.6526, 0.8533, 0.8742], ["O", 0.3717, 0.8255, 0.8557], ["Al", 0.2462, 0.4536, 0.599], ["O", 0.4217, 0.1025, 0.0804], ["O", 0.2105, 0.2235, 0.0582], ["N", 0.0088, 0.054, 0.4152], ["O", 0.8715, 0.0448, 0.62], ["O", 0.8296, 0.6567, 0.3386], ["O", 0.2459, 0.9238, 0.4499], ["O", 0.0523, 0.1793, 0.2191], ["O", 0.816, 0.7918, 0.1278], ["Ge", 0.7742, 0.1074, 0.6927], ["Ge", 0.7711, 0.3479, 0.2845], ["O", 0.1603, 0.4495, 0.8851], ["O", 0.338, 0.2092, 0.8856], ["O", 0.1657, 0.5442, 0.6612], ["O", 0.4928, 0.8647, 0.6892], ["O", 0.2483, 0.7987, 0.6462], ["Ge", 0.2558, 0.7846, 0.4956], ["Ge", 0.9908, 0.4805, 0.1867], ["O", 0.9749, 0.4558, 0.7732], ["Ge", 0.5116, 0.7296, 0.4261], ["Al", 0.2641, 0.3385, 0.3939], ["O", 0.6494, 0.2998, 0.2169], ["Ge", 0.3862, 0.7733, 0.7275], ["O", 0.7442, 0.2442, 0.6477], ["Al", 0.9899, 0.0055, 0.5618], ["Ge", 0.1254, 0.7688, 0.1803], ["O", 0.0631, 0.483, 0.3169], ["N", 0.8772, 0.2603, 0.3654], ["Ge", 0.4925, 0.363, 0.5446], ["O", 0.5242, 0.2233, 0.5512], ["Ge", 0.1101, 0.2374, 0.6602], ["O", 0.0734, 0.4014, 0.1073], ["O", 0.7603, 0.1912, 0.0321], ["O", 0.0359, 0.8733, 0.6076], ["Ge", 0.8224, 0.2339, 0.914], ["O", 0.6393, 0.4684, 0.0459], ["Ge", 0.6968, 0.7009, 0.5967], ["O", 0.642, 0.996, 0.1019], ["Ge", 0.1438, 0.2831, 0.1637], ["N", 0.635, 0.0358, 0.6844], ["Ge", 0.5753, 0.9446, 0.788], ["Ge", 0.3958, 0.7595, 0.9838], ["O", 0.8257, 0.0731, 0.2344], ["O", 0.011, 0.7945, 0.2631], ["O", 0.162, 0.689, 0.4373], ["N", 0.5143, 0.0317, 0.8865], ["Ge", 0.1116, 0.8151, 0.7177], ["Ge", 0.1366, 0.1291, 0.4527], ["O", 0.1213, 0.1012, 0.599], ["O", 0.4008, 0.4536, 0.6254], ["O", 0.3826, 0.6308, 0.7408], ["O", 0.5384, 0.4806, 0.8342], ["O", 0.3954, 0.093, 0.6909], ["Ge", 0.0995, 0.5454, 0.7812], ["O", 0.2223, 0.4648, 0.4576], ["O", 0.2496, 0.3285, 0.2565], ["N", 0.424, 0.3738, 0.4133], ["O", 0.6363, 0.7867, 0.492], ["Ge", 0.5957, 0.5589, 0.9459], ["O", 0.3984, 0.7469, 0.5125], ["O", 0.7142, 0.6276, 0.8915], ["Ge", 0.5072, 0.0019, 0.0311], ["Ge", 0.3901, 0.8717, 0.2138], ["Ge", 0.1877, 0.5755, 0.3462], ["N", 0.0902, 0.6924, 0.8084], ["O", 0.1411, 0.8941, 0.8349], ["O", 0.9442, 0.4741, 0.4823], ["O", 0.9387, 0.6079, 0.1355], ["O", 0.5813, 0.646, 0.6626], ["O", 0.4406, 0.3332, 0.065], ["Ge", 0.5101, 0.0898, 0.6052], ["Ge", 0.3549, 0.2243, 0.0287], ["Ge", 0.4947, 0.5406, 0.7102], ["Ge", 0.8204, 0.5455, 0.4335], ["O", 0.3352, 0.5915, 0.3261], ["O", 0.1568, 0.6308, 0.2083], ["O", 0.1191, 0.2764, 0.4287], ["O", 0.2452, 0.8455, 0.2281], ["O", 0.8219, 0.1179, 0.8303], ["N", 0.4357, 0.8717, 0.0765], ["O", 0.231, 0.3106, 0.6271], ["O", 0.9832, 0.2812, 0.591], ["O", 0.7882, 0.603, 0.5541], ["O", 0.8589, 0.412, 0.1924], ["O", 0.7495, 0.3468, 0.8478], ["Ge", 0.133, 0.7772, 0.9302], ["Ge", 0.9747, 0.3364, 0.458], ["Al", 0.5582, 0.3915, 0.137], ["Ge", 0.7526, 0.7562, 0.8394], ["O", 0.3978, 0.0025, 0.2767], ["O", 0.4755, 0.0077, 0.4936], ["O", 0.4836, 0.7902, 0.2986], ["O", 0.6054, 0.4217, 0.6359], ["N", 0.0596, 0.814, 0.0476], ["O", 0.8793, 0.9924, 0.0328], ["O", 0.0855, 0.2317, 0.7954], ["Ge", 0.9399, 0.1401, 0.3033], ["Ge", 0.6615, 0.3185, 0.7328], ["O", 0.7273, 0.4429, 0.3813], ["O", 0.2537, 0.7185, 0.0051], ["Ge", 0.775, 0.0614, 0.099], ["Ge", 0.9078, 0.8508, 0.0323], ["Ge", 0.443, 0.15, 0.8173], ["Ge", 0.4532, 0.5035, 0.3378], ["O", 0.8819, 0.8025, 0.9003], ["O", 0.4936, 0.6545, 0.9828], ["O", 0.7738, 0.7713, 0.7006], ["O", 0.5098, 0.494, 0.2174]]}, "run_times": ["r²SCAN and HSE06 on the channel's crystal in our DFT code (8 atoms): 26 s on 16 vCPUs (Intel Xeon).", "melt, quench and vibrations of the glass with PET-MAD, 6 runs (117 atoms): 1,802 to 2,969 s each on 4 vCPUs (AMD EPYC, Intel Xeon).", "r²SCAN relaxation of the glass in our DFT code, 6 runs (117 atoms): 127 to 879 s each on 16 vCPUs (AMD EPYC, Intel Xeon).", "levels of the glass in our DFT code, once with HSE06 and twice with dielectric-dependent PBE0, 6 runs (117 atoms): 381 to 1,161 s each on 16 vCPUs (AMD EPYC, Intel Xeon).", "melt and quench of the insulator on the channel with PET-MAD, 10 runs (229 atoms): 546 to 2,068 s each on 16 vCPUs (AMD EPYC, Intel Xeon).", "r²SCAN relaxation of the stack in our DFT code, 10 runs (229 atoms): 94 to 533 s each on 16 vCPUs (AMD EPYC, Intel Xeon)."]}